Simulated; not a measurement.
{"formula": "Fe2CoAl", "space_group": "F-43m", "property": "optical response and colour of a metal", "method": {"name": "r²SCAN", "program": "dft", "known_error": "In our tests on 21 metals, its reflectance near 633 nm missed the measured one by 4 percentage points in the median, but by 19 to 28 in copper, TiN and AuAl₂, and in an earlier test by 38 in VN."}, "notes": ["The spectrum is that of independent particles, without local fields or spin–orbit coupling. The free electrons' damping isn't calculated, but taken as 0.1 eV. The transitions between bands are smeared by 0.1 eV, and their lifetimes, which would smooth peaks and dips, are left out.", "A reflectance is a flat surface's at normal incidence, and the colour is that of its mirror reflection in daylight. They and ε are means over polarisations. The film is free-standing and has that mean ε, and the sunlight is AM1.5G. The sphere is far smaller than the wavelength, and a value for a range is a mean over photon energy. The dip is the lowest clear local minimum from 390 to 750 nm, and its place is only rough.", "These are the figures of the magnetic order that is given, and can change much with that order. The plasma energy and colour can be far off if the moments are false.", "The lowest plasmon is taken as the first energy at which ε₁ rises through zero with an ε₂ under 2, or under 5 if that zero is sharp. The strongest peak of energy loss can lie far higher. Over 8 eV ε₁ often grazes zero, so the plasmon can be many eV wide, and another zero could have counted. Its energy hasn't been tested against measurement.", "The remaining notes are on the crystal's structure and ground state.", "r²SCAN puts the magnetic metals Cr, Fe and Co too low in energy beside many of their compounds, so one that has been made can seem unstable, most of all where that element is among its competing phases.", "r²SCAN can give a metal moments that are too large, or that the real one lacks, and can choose the wrong order."], "structure": {"cell": {"a": 5.714}, "sites": [["Fe", "4a", 0, 0, 0], ["Fe", "4c", 0.25, 0.25, 0.25], ["Co", "4b", 0.5, 0.5, 0.5], ["Al", "4d", 0.75, 0.75, 0.75]], "relaxed_in": "r²SCAN", "starting_structure": "a calculated one from the Open Quantum Materials Database"}, "values": {"unscreened_plasma_energy_of_free_electrons_eV": 6.35, "lowest_plasmon_eV": 17.06, "interband_onset_eV": null, "reflectance_percent": {"450 nm": 52, "550 nm": 57, "633 nm": 57, "650 nm": 59}, "permittivity_at_633_nm": {"ε1": -2.8, "ε2": 21}, "dip_in_reflectance": {"wavelength_nm": 460, "reflectance_percent": 51}, "interband_ε2": {"0.5 eV": 21, "0.75 eV": 9.4, "1 eV": 4.9, "1.25 eV": 7.4, "1.5 eV": 26, "2 eV": 20, "3 eV": 15, "5 eV": 5.8}, "plasmonic_quality_−ε1/ε2_at_633_nm": 0.14, "colour_CIELAB": {"L*": 80, "a*": -3, "b*": 4, "C*": 5}, "sunlight_absorbed_by_an_opaque_piece_percent": 38, "daylight_through_a_10_nm_film_percent": 21, "absorption_of_a_small_sphere_in_water_um2_per_um3": {"400 to 700 nm": 15, "700 to 1350 nm": 6.3}, "mean_interband_ε2_from_800_to_2500_nm": 11}, "ground_state": {"method": "r²SCAN", "program": "dft", "energy_above_hull_meV_per_atom": 69, "magnetic_order": "ferromagnetic"}, "notes_on_the_results": {"notes": ["The mean ε₁ first rises through zero at 1.24 eV, but with an ε₂ of 9.3 that is too damped to count as a plasmon. The lowest zero that is sharp, or has little loss, is the plasmon at 17.06 eV.", "Up to 8 eV, the mean ε₂ of the transitions between bands has local peaks of 33 at 1.6 eV and 6.1 at 6.3 eV. It is already over 1 at 0.3 eV, the lowest energy that is looked at, so no onset is given. A clear window, in which it stays under 1 just above the plasmon, is looked for only where the plasmon lies under 5 eV.", "Between 0.5 and 5 eV, a small sphere of it in water absorbs with its most prominent peak at 1.20 eV, where its cross-section for each volume is 14 μm² per μm³ and ε is −3.5 + 8.9i. By 5 eV that cross-section has risen further, to 77. The sphere's plasmon needs ε₁ near −3.5 and a small ε₂."]}, "run_times": {"this_property": ["r²SCAN single point with independent-particle optics (4 atoms, 17×17×17 k-mesh, 31 empty bands, k·p interpolation between the k-points, spin-polarised): 5.5 min on 4 vCPUs (AMD EPYC)."]}}